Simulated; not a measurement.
{"material": "amorphous Sb₂₈Ge₂₄Se₂₅Te₂₃", "nominal_atomic_percent": {"Ge": 24.0, "Sb": 28.0, "Se": 25.0, "Te": 23.0}, "how_its_cells_were_made": "A learned potential (a NEP) cooled 6 melts of about 100 atoms (starting temperature 1200 K) at 0.7 K/ps, under 0.3 GPa, and another, PET-MAD, annealed them. VASP, in r²SCAN+rVV10 without spin, then relaxed each glass's atoms and volume at 0 K. The melts were cooled under a load, which was chosen to bring six trial glasses near their measured densities. So fast a quench leaves more disorder than a real glass has, and the composition may really crystallise or unmix.", "cell": "Number 1 of 6. One cell's values scatter about the glass's.", "atoms_in_the_cell": {"Ge": 24, "Sb": 28, "Se": 25, "Te": 23}, "structure": {"method": "A learned potential's quench, last relaxed in r²SCAN+rVV10 by our DFT code.", "cubic_cell_side_angstrom": 14.608, "positions_angstrom": {"Ge": [[12.43, 6.69, 12.04], [10.07, 14.34, 7.87], [10.3, 3.07, 7.01], [2.74, 0.1, 0.23], [6.76, 0.03, 3.57], [9.39, 4.7, 13.2], [12.55, 10.46, 7.14], [3.21, 10.79, 0.27], [0.22, 1.96, 8.22], [13.39, 10.77, 12.88], [13.04, 12.46, 0.14], [14.47, 0.33, 2.42], [1.16, 1.96, 0.96], [13.99, 12.8, 9.67], [1.27, 11.29, 10.1], [6.16, 8.5, 14.0], [3.53, 12.27, 10.25], [0.77, 8.01, 4.51], [7.5, 12.19, 5.48], [11.8, 2.36, 10.11], [5.85, 13.61, 1.54], [12.72, 5.41, 8.83], [13.54, 2.39, 4.73], [2.98, 4.58, 10.09]], "Sb": [[6.95, 12.38, 13.29], [10.18, 4.53, 9.24], [10.17, 9.59, 4.43], [4.62, 10.28, 11.97], [7.87, 2.37, 10.2], [0.51, 3.17, 13.21], [2.63, 3.95, 6.05], [3.27, 3.25, 1.99], [6.81, 5.16, 7.36], [7.29, 11.23, 1.31], [4.41, 6.28, 6.16], [3.71, 1.8, 4.41], [9.78, 13.29, 13.58], [4.25, 8.58, 8.15], [10.36, 4.07, 4.47], [9.81, 9.37, 13.11], [13.86, 5.03, 6.44], [5.64, 14.36, 7.87], [6.17, 6.75, 11.14], [2.38, 6.81, 0.65], [12.19, 6.32, 4.54], [11.17, 1.89, 0.72], [1.78, 5.38, 3.17], [3.49, 7.81, 10.84], [10.48, 7.62, 6.53], [1.39, 11.25, 6.13], [6.36, 4.3, 1.32], [2.91, 0.19, 11.02]], "Se": [[13.19, 7.51, 9.85], [14.32, 3.83, 9.86], [12.41, 8.73, 13.76], [0.83, 9.93, 12.02], [8.85, 13.57, 4.07], [10.88, 11.77, 0.91], [0.03, 12.56, 1.88], [7.56, 3.3, 12.66], [8.91, 0.59, 0.49], [10.72, 11.61, 5.9], [12.06, 1.51, 7.36], [5.51, 4.53, 9.91], [8.44, 8.49, 0.51], [0.93, 6.94, 6.78], [5.16, 9.6, 1.46], [8.45, 1.53, 7.1], [5.38, 13.22, 5.02], [2.19, 13.26, 13.04], [13.89, 10.15, 4.93], [5.54, 6.13, 13.92], [0.87, 0.7, 4.58], [1.12, 9.73, 8.29], [14.52, 0.43, 10.3], [13.47, 12.82, 7.39], [3.78, 12.52, 7.86]], "Te": [[9.82, 0.35, 10.63], [3.11, 9.38, 4.85], [5.31, 6.15, 3.13], [7.32, 9.74, 4.67], [3.35, 12.92, 2.15], [12.01, 0.51, 3.31], [7.41, 10.47, 11.21], [12.8, 0.17, 13.62], [11.91, 11.72, 10.93], [5.21, 0.91, 14.47], [3.12, 2.33, 8.44], [11.65, 3.54, 12.71], [5.92, 0.13, 10.76], [9.32, 4.8, 1.21], [13.91, 4.03, 2.51], [3.26, 3.37, 12.56], [7.09, 7.84, 8.35], [6.58, 2.6, 4.07], [9.6, 6.94, 11.58], [0.05, 5.86, 13.94], [7.73, 12.44, 8.06], [1.19, 9.24, 1.31], [8.49, 6.18, 5.07]]}}, "density": {"method": "The volume that VASP's r²SCAN+rVV10 gave after the learned potential's quench.", "known_error": "It was about 4% under the measured density in 32 chalcogenide glasses and films.", "g_per_cm3": 5.36}, "thermal_conductivity": {"method": "Calculated by the harmonic theory of Allen and Feldman, in r²SCAN+rVV10 without spin, by our plane-wave PAW DFT code. That relaxed the cell's atoms again at its volume, to 0.003 eV/Å, and found its force constants by perturbation theory, at 300 eV and Γ. They were interpolated to 4×4×4 wavevectors, with the long-ranged forces of the Born charges. A mode's diffusivity sums its couplings to the others by the heat flux, and we gave that sum's delta function a Gaussian's standard deviation of 0.32 meV, which is four spacings of the lower half of the modes. The modes have Bose–Einstein statistics, and the structure is frozen at every temperature. Anharmonicity, the long free paths of sound waves, any electrons' heat and a film's interfaces are left out.", "known_error": "It usually reads low, and it failed its check on changes. For about 35 chalcogenide glasses and films at room temperature, it gave a median of about 0.75 of the measured value, and 0.6 to 1.15 for eight in ten. Most bulk selenides read about 0.7, as did Ge₂Sb₂Te₅, the best-measured film, while one laboratory's films and two Te-rich glasses mostly read high. It followed the changes among bulk Ge–Ga–Se glasses, but among like tellurides it did worse than assuming none. Other temperatures are unchecked, and many such glasses soften or crystallise below 600 K.", "at_300_k_w_per_m_k": 0.163, "along_x_y_and_z_at_300_k_w_per_m_k": [0.168, 0.162, 0.158], "by_temperature_w_per_m_k": {"100 K": 0.151, "150 K": 0.158, "200 K": 0.161, "250 K": 0.162, "300 K": 0.163, "400 K": 0.164, "500 K": 0.164, "600 K": 0.164}}, "dielectric_response": {"method": "Perturbation theory in r²SCAN+rVV10 by our DFT code, on one shifted k-point, with the ions' part from the harmonic modes at Γ. One soft mode can dominate that part in a cell.", "known_error": "These weren't checked against measurements, and defect levels in a quenched cell's gap can inflate them. In 99 chalcogenide cells the electronic constant was a median 6% above that of a method in VASP, and the static one 9%. In this cell, the program warned that the k-points may be too few for this response.", "electronic_dielectric_constant": 17.5, "static_dielectric_constant": 52.3, "mean_born_charges_e": {"Ge": 2.19, "Sb": 1.93, "Se": -2.31, "Te": -2.12}}, "run_times": ["r²SCAN+rVV10 relaxation, perturbation theory with a field and Allen–Feldman sums in our DFT code (100 atoms): 1,152 s on 16 vCPUs (AMD EPYC)."]}